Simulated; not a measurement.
{"formula": "TlMn(CO3)2", "space_group": "P-1", "property": "magnetic ground state among collinear orders", "method": {"name": "r²SCAN+U (U = 1.7 eV on Mn)", "program": "dft", "known_error": "On oxides and halides with a U in our tests, it told rightly whether a magnet has a net moment or is an antiferromagnet in 158 of 184, missed measured ordered moments by 0.3 μB on average, and gave an order to 10 of 11 that really have none. Its competing phases and elements may have used any of our builds. Put on one zero, their energies agreed within 0.13 meV per atom in nine of ten, but about one magnetic run in fifty ended in another state."}, "notes": ["The moments are spins alone, and a site's is that within a sphere whose radius is about 0.4 of its atom's shortest bond.", "A label such as O3 counts that element's sites, in the structure's order.", "The values with spin–orbit coupling rest on a further run, with no atom moved and the spins started along c. All the others leave it out.", "In our tests on oxides, the gap in r²SCAN with a U missed measured ones by 0.5 eV on average, and was about as often too wide as too narrow."], "caution": "Some of these results are doubtful; see the notes after them.", "structure": {"cell": {"a": 4.693, "b": 4.89, "c": 6.915, "alpha": 91.93, "beta": 107.8, "gamma": 118.15}, "sites": [["Tl", "1a", 0, 0, 0], ["Mn", "1g", 0, 0.5, 0.5], ["C", "2i", 0.451, 0.2393, 0.6756], ["O", "2i", 0.2051, 0.2912, 0.6792], ["O", "2i", 0.2677, 0.5231, 0.3297], ["O", "2i", 0.4211, 0.9726, 0.6941]], "relaxed_in": "r²SCAN+U (U = 1.7 eV on Mn)", "starting_structure": "a guess, made by putting other elements into another crystal's structure, and relaxing or resizing it with learned potentials"}, "values": {"magnetic_order": "antiferromagnetic", "kind_of_order_is_decided_in_this_method": true, "net_moment_μB_per_formula_unit": 0.0, "site_moments_μB": {"Mn": [3.43, -3.43], "O3": [0.03, -0.03]}, "with_spin_orbit": {"sizes_of_spin_moments_μB": {"Mn": 3.42}}, "without_it_on_the_same_k_points": {"sizes_of_spin_moments_μB": {"Mn": 3.43}}, "list_of_orders": [{"order": "the ground state's order (spins opposed in none of the Mn–Mn pairs at 4.69 Å, all at 4.89 Å and none at 6.91 Å)", "energy_meV_per_magnetic_atom": -8.4}, {"order": "spins opposed in none of the Mn–Mn pairs at 4.69 Å, all at 4.89 Å and all at 6.91 Å", "energy_meV_per_magnetic_atom": -8.4}, {"order": "parallel spins", "energy_meV_per_magnetic_atom": 0}, {"order": "spins opposed in none of the Mn–Mn pairs at 4.69 Å, none at 4.89 Å and all at 6.91 Å", "energy_meV_per_magnetic_atom": 0.2}, {"order": "spins opposed in all of the Mn–Mn pairs at 4.69 Å, none at 4.89 Å and all at 6.91 Å", "energy_meV_per_magnetic_atom": 1.7}]}, "ground_state": {"method": "r²SCAN+U", "program": "dft", "energy_above_hull_meV_per_atom": 0}, "notes_on_the_results": {"notes": ["By their coarse meshes of k-points, the list's energies can be several meV off.", "Spins are parallel out to 4.69 Å, and opposed in all of the Mn–Mn pairs at 4.89 Å and in all at 4.93 Å. The spins form alternating (010) layers, 4.2 Å apart.", "This is the lowest state found from eight collinear starts. The list's distances and energies, per Mn, are from rougher runs with fewer k-points, on the structure relaxed from parallel spins. With the two compared states relaxed and with the full k-points, this state lies 8.4 meV per Mn below parallel spins. The list leaves out further states, from +1.8 up.", "The electrons with a U may settle in several states, and this is the lowest that a search found in this cell."]}}